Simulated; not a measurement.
{"formula": "CoSe5", "space_group": "P2/m", "property": "Bader charges", "method": {"name": "r²SCAN, with Bader's analysis of the density", "program": "our DFT code", "known_error": "In our tests on over 100 crystals, our DFT code's and VASP's mean charges of an element differed by 0.01 e in the median, and by about 0.3 e at most, in perchlorates, where our DFT code's match a calculation with all the electrons."}, "notes": ["Sites are numbered by element in the order of the structure's list, and are given only where an element's atoms differ by 0.05 e or more.", "A Bader charge is not an oxidation state: in a salt it's usually smaller, and in an alloy it also counts how the atoms share the space.", "Our own script averages the atoms' charges, and gives any maximum of the density on a bond between two like atoms of a non-metal or metalloid to those atoms.", "Electrons between the atoms, as in an electride, count as an atom's unless the density has a maximum there."], "structure": {"cell": {"a": 4.769, "b": 3.555, "c": 7.477, "beta": 89.96}, "sites": [["Co", "1a", 0, 0, 0], ["Se", "1f", 0, 0.5, 0.5], ["Se", "2m", 0.2227, 0, 0.715], ["Se", "2n", 0.2957, 0.5, 0.0988]], "relaxed_in": "r²SCAN", "starting_structure": "a calculated one from the Alexandria database"}, "values": {"mean_charges_e": {"Co": 0.53, "Se": -0.11}, "charges_of_unlike_sites_e": {"Se1": 0.08, "Se2": -0.19, "Se3": -0.12}, "mean_basin_volumes_Å3": {"Co": 10.5, "Se": 23.3}}, "ground_state": {"method": "r²SCAN", "program": "our DFT code", "energy_above_hull_meV_per_atom": 100, "magnetic_order": "none"}, "run_times": {"this_property": ["Our DFT code, r²SCAN single point with Bader charges (6 atoms, 700 k-points): 38 s on 4 vCPUs (AMD EPYC)."]}}